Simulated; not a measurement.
{"formula": "CaMg3Ag2", "space_group": "P6/mmm", "property": "Bader charges", "method": {"name": "r²SCAN, with Bader's analysis of the density", "program": "our DFT code", "known_error": "In our tests on over 100 crystals, our DFT code's and VASP's mean charges of an element differed by 0.01 e in the median, and by about 0.3 e at most, in perchlorates, where our DFT code's match a calculation with all the electrons."}, "notes": ["A Bader charge is not an oxidation state: in a salt it's usually smaller, and in an alloy it also counts how the atoms share the space.", "Our own script averages the atoms' charges, and gives any maximum of the density on a bond between two like atoms of a non-metal or metalloid to those atoms.", "Electrons between the atoms, as in an electride, count as an atom's unless the density has a maximum there."], "structure": {"cell": {"a": 5.931, "c": 4.506}, "sites": [["Ca", "1a", 0, 0, 0], ["Mg", "3g", 0.5, 0, 0.5], ["Ag", "2c", "1/3", "2/3", 0]], "relaxed_in": "r²SCAN", "starting_structure": "a calculated one from the Alexandria database"}, "values": {"mean_charges_e": {"Ca": 1.4, "Mg": 1.2, "Ag": -2.5}, "mean_basin_volumes_Å3": {"Ca": 16.8, "Mg": 11.1, "Ag": 43.5}}, "ground_state": {"method": "r²SCAN", "program": "our DFT code", "energy_above_hull_meV_per_atom": 34, "magnetic_order": "none"}, "run_times": {"this_property": ["Our DFT code, r²SCAN single point with Bader charges (6 atoms, 891 k-points): 18 s on 4 vCPUs (Intel Xeon)."]}}